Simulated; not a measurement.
{"formula": "K2Na3TlCl6", "space_group": "C2/m", "property": "orbital make-up of the electronic states", "method": {"name": "r²SCAN+rVV10, with Löwdin's projections of the states", "program": "our DFT code", "known_error": "In our tests on 61 crystals, our DFT code and VASP agreed within 0.05 eV on a centre and 1 point on a share nine times in ten, but another choice of orbitals often changes a share by 10 to 60% of itself, and typically moves a centre by 0.1 eV, or by 0.3 for an early metal's d and 0.7 for a metal's p."}, "notes": ["Our DFT code projects the states on free atoms' orbitals, made orthogonal by Löwdin's method, and our own script averages over energy, so counts and shares are approximate.", "A shell's centre is the mean energy of the middle 80% of its filled states, over all its element's atoms, and its marks are the means around their 10% and 90% points. Its count includes its share of the bonds, so a formally empty shell has one too.", "Energies are from the valence-band top, and states are counted down to −17 eV. A shell may have gaps between its marks, so its centre is a mean and needn't be a level. Weight in a distant band can pull a mark far out, and the centre too.", "The shares of the highest filled and the lowest empty state are means over any states that are degenerate with them. Those within 0.3 eV can differ, since a flatter band nearby can outweigh that state.", "The rest of the states lies in shells that aren't named, such as most elements' outer s, or in no orbital, as between the atoms. Most metals' empty p shells aren't projected on, so their neighbours' counts and shares take in part of that weight.", "These states are calculated without spin–orbit coupling, which would split Tl 6p.", "The remaining notes are on the crystal's structure and ground state.", "Without spin–orbit coupling, the gap in r²SCAN+rVV10 of a halide of Tl or Pb is typically about 10% too narrow.", "With spin–orbit coupling a gap in r²SCAN+rVV10 is usually too narrow, so it needn't be nearer the real one than the gap without."], "structure": {"cell": {"a": 18.413, "b": 4.137, "c": 8.487, "beta": 105.29}, "sites": [["K", "4i", 0.3346, 0, 0.1709], ["Na", "2a", 0, 0, 0], ["Na", "4i", 0.3335, 0, 0.6705], ["Tl", "2c", 0, 0, 0.5], ["Cl", "4i", 0.1611, 0, 0.0959], ["Cl", "4i", 0.1751, 0, 0.5656], ["Cl", "4i", 0.4924, 0, 0.7736]], "relaxed_in": "r²SCAN+rVV10", "starting_structure": "a calculated one from the Alexandria database"}, "values": {"filled_shells": {"K 3p": {"electrons_per_atom": 6.0, "centre_eV": -12.02, "lower_mark_eV": -12.1, "upper_mark_eV": -11.9}, "Tl 6s": {"electrons_per_atom": 1.9, "centre_eV": -3.12, "lower_mark_eV": -4.5, "upper_mark_eV": -0.2}, "Tl 6p": {"electrons_per_atom": 0.8, "centre_eV": null, "lower_mark_eV": null, "upper_mark_eV": -1.6}, "Cl 3p": {"electrons_per_atom": 5.7, "centre_eV": -1.73, "lower_mark_eV": -2.5, "upper_mark_eV": -1.2}}, "shares_within_0.3_eV_of_the_valence_band_top_percent": {"Cl 3p": 68, "Tl 6s": 30, "the rest": 2}, "shares_within_0.3_eV_of_the_conduction_band_bottom_percent": {"Tl 6p": 75, "Cl 3p": 14, "the rest": 11}, "shares_of_the_highest_filled_state_percent": {"Cl 3p": 70, "Tl 6s": 29, "the rest": 1}, "shares_of_the_lowest_empty_state_percent": {"Tl 6p": 76, "Cl 3p": 14, "the rest": 11}}, "ground_state": {"method": "r²SCAN+rVV10", "program": "our DFT code", "energy_above_hull_meV_per_atom": 25, "magnetic_order": "none"}, "notes_on_the_results": {"notes": ["Part of Tl 6p lies far down, among the s bands, which pull its lower mark down to −14.0 eV, and can pull its centre too, which comes out at −4.43 eV, so neither is given as a value.", "The highest energy at which K 3p holds most of the states is −11.82 eV, and the next band begins 2.05 eV above that."]}, "run_times": {"this_property": ["Our DFT code, r²SCAN+rVV10 single point with density of states (12 atoms, 108 k-points, 1,372-point k-mesh for the density of states): 63 s on 16 vCPUs (Intel Xeon)."]}}